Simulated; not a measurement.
{"formula": "BaSr2(AsO4)2", "space_group": "R-3m", "property": "refractive index and optical absorption", "method": {"name": "r²SCAN by independent particles, moved to HSE06's gap, without excitons, local fields, phonons or spin–orbit coupling", "program": "dft", "known_error": "In our tests on 54 crystals with direct gaps over 1.2 eV, it missed the refractive index measured below the gap by 3% on average, while Abbe numbers were about a quarter too high, and absorption near the edge was often only half the measured."}, "notes": ["The onsets share the error of HSE06's gap. In our tests on 19 crystals other than halides to which it gave over 6 eV, HSE06 missed the measured gap, mostly an edge of absorption, by 0.65 eV on average, and was usually too narrow.", "The remaining notes are on the crystal's structure and ground state.", "The gap in r²SCAN is typically 20 to 30% too narrow, by our tests."], "structure": {"cell": {"a": 5.638, "c": 20.449}, "sites": [["Ba", "3a", 0, 0, 0], ["Sr", "6c", 0, 0, 0.2048], ["As", "6c", 0, 0, 0.4092], ["O", "6c", 0, 0, 0.3265], ["O", "18h", 0.1629, 0.8371, 0.5625]], "relaxed_in": "r²SCAN", "starting_structure": "a calculated one, made by putting other elements into a structure from the Materials Project or the Crystallography Open Database and relaxing it with the learned potential PET-OMat"}, "values": {"refractive_index_at_long_wavelengths": 1.78, "electronic_permittivity": 3.16, "refractive_index_at_589_nm": 1.8, "refractive_index_at_589_nm_by_polarisation": {"across c": 1.79, "along c": 1.81}, "birefringence_at_long_wavelengths": 0.013, "birefringence_at_589_nm": 0.013, "abbe_number": 56, "onset_of_direct_absorption_at_1_per_μm_eV": 6.33, "onset_above_band_gap_eV": 0.23, "onset_of_direct_absorption_at_10_per_μm_eV": 6.98, "direct_absorption_at_589_nm_per_μm": 0, "efficiency_of_an_ideal_solar_cell_0.5_μm_thick_by_direct_absorption_percent": 0.0}, "ground_state": {"method": "r²SCAN", "program": "dft", "energy_above_hull_meV_per_atom": 10, "magnetic_order": "none"}, "notes_on_the_results": {"notes": ["Every transition is moved up by 1.10 eV, which makes the least direct gap 6.15 eV, as in HSE06. The band gap in HSE06 is 6.10 eV, and without phonons nothing is absorbed between the two.", "The transition across r²SCAN's least direct gap, at Γ, is forbidden or nearly so: its Kane energy 2|p|²/m is under 0.01 eV. The first transition at that point whose mean Kane energy is 1 eV or more lies 0.15 eV higher.", "Some polarisation reaches 1 per μm at 6.30 eV, and at 6.40 eV all of them do, a spread of 0.10 eV. By axis, it is first reached at 6.40 eV across c and 6.30 eV along c.", "Up to 13 eV, the mean ε₂, smoothed, has peaks of 4.1 at 8.9 eV and 3.9 at 11.4 eV."]}, "run_times": {"this_property": ["HSE06 single point with band energies (13 atoms, 36 k-points, bands at 3 k-points): 18 s on 16 vCPUs (AMD EPYC).", "r²SCAN single point with independent-particle optics, 2 runs (13 atoms, 108 k-points): 12 s (1 k-point for the optics, 41 empty bands) and 3.8 min (56 empty bands) on 4 vCPUs (AMD EPYC).", "Together these used 21 vCPU-minutes."]}}